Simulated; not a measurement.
{"formula": "K2CuGa3Se6", "space_group": "C2/c", "property": "electric field gradients and quadrupole couplings", "method": {"name": "r²SCAN+rVV10", "program": "dft", "known_error": "In our tests on 74 crystals, 83 quadrupole couplings of various elements lay typically 10% from the measured ones, and within 25% four times in five, though small ones can be far off."}, "notes": ["The gradients are for atoms at rest. Vzz is the tensor's principal value of largest size. A coupling is the size of eQVzz/h, for the isotope's tabulated quadrupole moment Q (Stone, IAEA, INDC(NDS)-0833, 2021). A site's number counts its element's sites in the structure's order.", "The remaining notes are on the crystal's structure and ground state.", "r²SCAN+rVV10 puts Cu's and Ag's filled d levels too high, so such a compound's gap is typically 0.6 to 1.1 eV too narrow, and can close."], "structure": {"cell": {"a": 10.986, "b": 11.01, "c": 20.649, "beta": 97.7}, "sites": [["K", "8f", 0.0861, 0.1924, 0.0811], ["K", "8f", 0.1706, 0.4331, 0.4187], ["Cu", "8f", 0.2505, 0.3129, 0.2501], ["Ga", "4e", 0, 0.0576, 0.25], ["Ga", "4e", 0, 0.5679, 0.25], ["Ga", "8f", 0.0336, 0.1874, 0.8817], ["Ga", "8f", 0.2173, 0.437, 0.6192], ["Se", "8f", 0.0867, 0.3003, 0.5484], ["Se", "8f", 0.1008, 0.4336, 0.1814], ["Se", "8f", 0.114, 0.0569, 0.6798], ["Se", "8f", 0.1349, 0.1922, 0.3186], ["Se", "8f", 0.1497, 0.3177, 0.82], ["Se", "8f", 0.1887, 0.0741, 0.9518]], "relaxed_in": "r²SCAN+rVV10", "starting_structure": "a measured one from the Crystallography Open Database"}, "values": {"sites": {"K1": {"Vzz_1e21_V_per_m2": -0.74, "asymmetry": 0.31, "isotope": "39K", "quadrupole_coupling_size_MHz": 1.07, "highest_NQR_line_MHz": 0.546}, "K2": {"Vzz_1e21_V_per_m2": -0.75, "asymmetry": 0.17, "isotope": "39K", "quadrupole_coupling_size_MHz": 1.09, "highest_NQR_line_MHz": 0.549}, "Cu": {"Vzz_1e21_V_per_m2": 1.01, "asymmetry": 0.69, "Vzz_axis": "at 82° to its shortest bond (to Se)", "isotope": "63Cu", "quadrupole_coupling_size_MHz": 5.36, "highest_NQR_line_MHz": 2.89}, "Ga1": {"Vzz_1e21_V_per_m2": -1.53, "asymmetry": 0.38, "isotope": "69Ga", "quadrupole_coupling_size_MHz": 6.34, "highest_NQR_line_MHz": 3.25}, "Ga2": {"Vzz_1e21_V_per_m2": -1.51, "asymmetry": 0.31, "isotope": "69Ga", "quadrupole_coupling_size_MHz": 6.24, "highest_NQR_line_MHz": 3.17}, "Ga3": {"Vzz_1e21_V_per_m2": -1.82, "asymmetry": 0.15, "isotope": "69Ga", "quadrupole_coupling_size_MHz": 7.54, "highest_NQR_line_MHz": 3.78}, "Ga4": {"Vzz_1e21_V_per_m2": -1.86, "asymmetry": 0.34, "isotope": "69Ga", "quadrupole_coupling_size_MHz": 7.67, "highest_NQR_line_MHz": 3.91}, "Se1": {"Vzz_1e21_V_per_m2": -24.2, "asymmetry": 0.71}, "Se2": {"Vzz_1e21_V_per_m2": -19.5, "asymmetry": 0.59}, "Se3": {"Vzz_1e21_V_per_m2": -19.3, "asymmetry": 0.62}, "Se4": {"Vzz_1e21_V_per_m2": -19.5, "asymmetry": 0.58}, "Se5": {"Vzz_1e21_V_per_m2": -19.3, "asymmetry": 0.62}, "Se6": {"Vzz_1e21_V_per_m2": -24.3, "asymmetry": 0.7}}}, "ground_state": {"method": "r²SCAN+rVV10", "program": "dft", "energy_above_hull_meV_per_atom": 0, "magnetic_order": "none"}, "notes_on_the_results": {"notes": ["By Löwdin's projections, Cu's d orbitals hold 9.83 electrons, and dxy + dx²−y² − (dxz + dyz)/2 − dz² is +0.01, with z along the axis of Vzz. These counts move charge from anions to cations, so they compare only between sites with like neighbours, and to about 0.03 electron. A positive imbalance makes Vzz more positive, but uneven p orbitals, which aren't counted, often outweigh it."]}, "run_times": {"this_property": ["r²SCAN+rVV10 single point with electric field gradients (48 atoms, 36 k-points): 60 s on 16 vCPUs (Intel Xeon).", "r²SCAN+rVV10 single point (48 atoms, 36 k-points): 75 s on 16 vCPUs (AMD EPYC).", "Together these used 36 vCPU-minutes."]}}